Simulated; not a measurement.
{"series": "Ru(PF3)3* → Ru(PF3)2* + PF3*, on the clean faces of conductors", "what_changes": "the face", "about": "These values are gathered from the members' own records, and the series may have further members that aren't given here. A pair of members is compared in the methods that have both. The methods disagree on it if two put it in opposite orders, each by more than any stated margin, and it's otherwise too close to tell if one is within that margin. Signs are counted likewise. A percentage is null where the mean size is within the margin. Agreement between methods doesn't show that they're right.", "quantities": [{"quantity": "the reaction's energy, in eV"}, {"quantity": "the barrier, as the rise from the reactants to the highest of them, the top and the products, in eV", "methods_and_checks": ["Plane-wave PAW DFT. rev-vdW-DF2 made the structures and vibrations, from starts that learned potentials proposed, and r²SCAN+rVV10, optB88-vdW and RPBE are single points on those structures. optB88-vdW is close kin to rev-vdW-DF2, so their agreement shows little, and RPBE has no dispersion, so it binds large fragments too weakly. A star marks what is adsorbed. Each fragment is alone in its cell on a clean face, where a film that grows is crowded and rough. Energies are electronic, with no zero-point energy unless they say so. Against 15 barriers of small molecules on Ru, Rh, Ir and NiAl, derived from measurements (three are those of functionals that match molecular beams, one of them RPBE), the mean absolute error was 0.41 eV (46% of the mean size) in rev-vdW-DF2, 0.50 (55%) in r²SCAN+rVV10, 0.35 (39%) in optB88-vdW and 0.16 (18%) in RPBE. On average rev-vdW-DF2 put the 7 from the gas 0.56 eV (77%) too low, the 5 splittings on the surface 0.29 eV (31%) too low and the 3 recombinations 0.28 eV (22%) too high. In rev-vdW-DF2, 29 differences between them of over 0.2 eV (0.87 on average) were 58% off, and 86% had the right sign. So rev-vdW-DF2 missed our pass mark (0.2 eV and 25%, with differences under 50% off and 85% right in sign). RPBE met it. Trends between faces are barely tested. No measured case had a halogen, a precursor or a large ligand, or was on Mo or a silicide. In all 26 whole reactions that were checked against tabulated enthalpies (of metal halides, carbonyls and RuO₄), all four methods put the way from the gaseous precursor to the film too far uphill, by a mean 1.6 to 1.9 eV a molecule (47% to 57% of the mean size). Their spread doesn't show this error, and how it's shared among the steps is unknown."], "members": [{"member": "CsCl-type RuSi(110)", "rev-vdW-DF2": 0.92, "r²SCAN+rVV10": 1.13, "optB88-vdW": 0.87, "RPBE": 1.04}, {"member": "Ru(0001)", "note": "Ru(PF3)2* has a ligand that touches its Ru only by another atom than the usual P, which is 3.06 Å away. ", "rev-vdW-DF2": 0.42, "r²SCAN+rVV10": 0.38, "optB88-vdW": 0.4, "RPBE": 0.57}, {"member": "RuAl(100)", "rev-vdW-DF2": 1.24, "r²SCAN+rVV10": 1.58, "optB88-vdW": 1.16, "RPBE": 1.22}, {"member": "RuAl(110)", "note": "Ru(PF3)2* has a pose 0.21 eV lower in rev-vdW-DF2 that counts as broken, though its Ru–F distance is only 2.61 Å, so its energy depends on where a bond is taken to end.", "rev-vdW-DF2": 0.17, "r²SCAN+rVV10": 0.26, "optB88-vdW": 0.14, "RPBE": 0.06}]}]}